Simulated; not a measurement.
{"material": "amorphous Sn₃₉Al₃₁Ga₃₀ oxide", "family": "amorphous oxide semiconductors", "design": {"base": "Sn", "second": "Ga", "second_percent": 30, "third": "Al", "third_percent": 31, "fourth": null, "fourth_percent": 0}, "nominal_atomic_percent": {"Al": 11.5, "Ga": 11.13, "O": 62.89, "Sn": 14.47}, "method": "One cell of this glass, which learned potentials quenched from the melt and DFT then relaxed. One cell's values scatter about the glass's. Springs kept the hot anions from pairing. So fast a quench leaves more disorder than a real glass has, and the composition may really crystallise or unmix. VASP then calculated the cells in r²SCAN+rVV10 at one k-point, without spin. A cell counts as relaxed if no force is over 0.15 eV/Å. A learned potential proposes how the ions follow a strain or a field, and directions in which it slides are pinned. That can leave one cell's modulus a fifth too high. The moduli are Voigt's averages, an upper bound. Neighbours are counted within 1.32 times the cation's usual distance to its three nearest anions, and their means are over the cations. The mean bond length averages each kind of bond's median. The formation energy is from the elements' crystals and molecules, whose runs had their own cutoff and k-meshes, with no correction. The electrons' responses are plain r²SCAN's. The spectrum is of independent electrons on a finer mesh, with the empty bands raised by HSE06's shift. Tauc's line is fitted where α is 30,000 to 200,000 per cm, and no gap is given where it ends well below the cells' lowest transitions. The index is at 633 nm, from ε∞ in a finite field, with that spectrum's dispersion.", "check_against_measurements": {"summary": "Against measurements on dense films and bulk glasses of oxides and oxynitrides, this method's mean error, and its root-mean-square error in a change, were: density 1% low and 5% (45 cases); Young's modulus 18% low and 21% (29 cases); index 1% high and 3% (34 cases); dielectric constant κ 3% low and 37% (76 cases); Tauc gap 13% low and 23% (31 cases, and 1 with no value). Over amorphous materials of all sorts, they were 1% high and 2% for 50 bond lengths, and 1% high and 13% for 53 coordination numbers. No formation energy or thermal conductivity was compared.", "properties": {"density": {"bar": "met", "least_change_taken_as_resolved": "12%"}, "Young's modulus": {"bar": "missed, with an error in a change of 21% (23% among films), against a bar of 11% and 64% for predicting no change", "least_change_taken_as_resolved": "26%"}, "refractive index": {"bar": "missed, with an error in a change of 4.1% among films, against a bar of 3.5% and 19% for predicting no change", "least_change_taken_as_resolved": "7%"}, "dielectric constant κ": {"bar": "missed, with an error in a change of 37% (45% among films), against a bar of 15% and 90% for predicting no change", "least_change_taken_as_resolved": "57%"}, "mean bond length": {"bar": "missed, with an error in a change of 2.7% among films, against a bar of 2% and 22% for predicting no change", "least_change_taken_as_resolved": "4%"}, "mean coordination number": {"bar": "missed, with an error in a change of 13% (15% among films), against a bar of 10% and 69% for predicting no change", "least_change_taken_as_resolved": "17%"}}}, "atoms_in_the_cell": {"Al": 12, "Ga": 10, "O": 61, "Sn": 14}, "density_g_per_cm3": 5.115, "youngs_modulus_gpa": 133.506, "mean_coordination": 5.056, "mean_bond_length_angstrom": 1.94, "formation_energy_ev_per_atom": -2.26, "static_dielectric_constant": 10.542, "refractive_index": 1.865, "bulk_modulus_gpa": 107.623, "shear_modulus_gpa": 51.616, "electronic_dielectric_constant": 3.377, "hse06_gap_between_levels_at_gamma_ev": 3.482, "failures": [], "structure_from_the_learned_potential": {"cubic_cell_side_angstrom": 10.6, "positions_angstrom": {"Al": [[9.979, 8.616, 8.555], [5.957, 0.986, 0.381], [4.326, 10.39, 9.216], [0.746, 8.854, 0.915], [5.975, 5.821, 6.078], [3.59, 2.294, 7.844], [9.968, 0.604, 6.655], [9.582, 6.997, 2.895], [7.183, 10.338, 7.962], [1.941, 1.559, 4.108], [4.692, 0.985, 5.348], [2.89, 0.756, 1.201]], "Ga": [[3.739, 3.837, 5.295], [8.416, 4.33, 1.719], [10.201, 10.18, 4.064], [5.753, 3.977, 9.446], [5.258, 7.339, 8.896], [2.271, 7.39, 8.564], [2.419, 9.044, 3.166], [6.537, 6.615, 2.806], [3.858, 6.227, 3.769], [2.823, 3.77, 10.393]], "O": [[2.598, 3.144, 6.68], [0.38, 6.837, 4.177], [5.98, 0.453, 9.088], [9.698, 5.163, 2.755], [3.265, 7.961, 4.359], [9.95, 7.627, 7.013], [6.656, 9.078, 6.749], [1.725, 5.324, 0.055], [8.977, 7.164, 9.497], [6.735, 4.771, 2.301], [2.352, 5.803, 2.611], [4.789, 6.99, 2.21], [9.285, 9.823, 5.61], [0.626, 0.756, 5.058], [8.488, 2.526, 1.945], [4.343, 0.161, 0.376], [0.542, 9.197, 2.879], [5.021, 1.719, 6.952], [0.204, 4.725, 5.744], [4.861, 6.824, 7.054], [5.717, 6.6, 4.537], [7.345, 10.569, 0.773], [0.133, 10.179, 7.999], [6.069, 2.781, 0.189], [6.381, 0.978, 4.99], [8.325, 7.472, 4.121], [8.003, 3.064, 4.918], [5.808, 1.645, 2.355], [7.212, 3.602, 8.216], [3.744, 10.211, 5.494], [3.206, 2.503, 1.144], [8.814, 4.841, 0.035], [1.199, 2.948, 3.384], [1.579, 3.004, 9.253], [1.474, 0.058, 0.33], [7.934, 7.332, 1.751], [1.738, 5.775, 7.769], [10.582, 7.209, 1.364], [2.118, 8.12, 6.842], [10.075, 4.978, 8.501], [9.896, 1.746, 10.159], [0.819, 7.992, 9.595], [2.972, 0.829, 8.623], [2.676, 5.428, 5.121], [7.575, 6.212, 6.762], [8.14, 1.026, 7.166], [6.284, 5.753, 9.311], [4.168, 8.951, 8.26], [4.402, 4.35, 3.579], [8.875, 0.32, 3.027], [2.473, 8.407, 1.381], [2.587, 0.309, 2.904], [3.57, 2.082, 4.597], [4.279, 4.797, 0.576], [5.462, 4.147, 6.109], [4.088, 3.538, 8.94], [6.023, 8.399, 10.138], [8.381, 9.415, 8.842], [9.695, 9.496, 0.549], [3.617, 6.925, 9.673], [0.096, 2.033, 7.433]], "Sn": [[0.873, 3.878, 7.486], [9.154, 0.802, 1.037], [0.957, 6.633, 6.078], [6.907, 2.545, 6.507], [3.241, 6.542, 0.985], [8.23, 8.083, 5.969], [10.476, 5.974, 10.373], [4.049, 8.493, 6.244], [5.036, 3.493, 1.926], [0.92, 4.83, 3.717], [7.476, 1.744, 3.529], [8.145, 5.406, 8.593], [7.86, 8.584, 0.131], [0.894, 1.063, 9.177]]}}, "structure_relaxed_by_dft": {"cubic_cell_side_angstrom": 10.59, "positions_angstrom": {"Al": [[9.971, 8.614, 8.547], [5.953, 0.984, 0.383], [4.312, 10.377, 9.219], [0.748, 8.842, 0.893], [5.968, 5.818, 6.082], [3.591, 2.286, 7.827], [9.957, 0.605, 6.646], [9.583, 7.006, 2.889], [7.159, 10.332, 7.951], [1.938, 1.55, 4.113], [4.694, 0.978, 5.335], [2.88, 0.758, 1.207]], "Ga": [[3.731, 3.833, 5.29], [8.409, 4.327, 1.721], [10.187, 10.153, 4.067], [5.746, 3.981, 9.446], [5.251, 7.326, 8.897], [2.28, 7.391, 8.553], [2.409, 9.023, 3.155], [6.54, 6.621, 2.812], [3.861, 6.225, 3.772], [2.819, 3.766, 10.38]], "O": [[2.588, 3.13, 6.67], [0.386, 6.855, 4.174], [5.962, 0.453, 9.08], [9.697, 5.168, 2.754], [3.276, 7.962, 4.353], [9.941, 7.621, 7.009], [6.621, 9.069, 6.738], [1.719, 5.311, 0.074], [8.969, 7.165, 9.489], [6.728, 4.766, 2.31], [2.35, 5.793, 2.613], [4.79, 6.989, 2.207], [9.262, 9.811, 5.616], [0.625, 0.744, 5.065], [8.506, 2.521, 1.95], [4.333, 0.163, 0.385], [0.529, 9.181, 2.859], [5.023, 1.722, 6.935], [0.19, 4.725, 5.733], [4.85, 6.811, 7.057], [5.718, 6.611, 4.547], [7.344, 10.56, 0.762], [0.134, 10.172, 7.991], [6.073, 2.775, 0.192], [6.38, 0.964, 4.968], [8.317, 7.47, 4.116], [8.025, 3.042, 4.919], [5.809, 1.639, 2.35], [7.212, 3.606, 8.205], [3.725, 10.211, 5.514], [3.2, 2.501, 1.152], [8.808, 4.834, 0.03], [1.191, 2.944, 3.401], [1.567, 3.002, 9.242], [1.469, 0.061, 0.331], [7.934, 7.335, 1.745], [1.742, 5.765, 7.762], [10.575, 7.205, 1.356], [2.121, 8.115, 6.822], [10.07, 4.984, 8.483], [9.882, 1.742, 10.146], [0.819, 7.99, 9.586], [2.971, 0.83, 8.616], [2.671, 5.433, 5.13], [7.566, 6.211, 6.765], [8.126, 1.023, 7.16], [6.29, 5.756, 9.313], [4.129, 8.933, 8.27], [4.402, 4.352, 3.579], [8.86, 0.298, 3.024], [2.473, 8.398, 1.362], [2.569, 0.308, 2.903], [3.573, 2.074, 4.579], [4.29, 4.789, 0.572], [5.471, 4.144, 6.094], [4.083, 3.534, 8.92], [6.014, 8.404, 10.125], [8.363, 9.402, 8.809], [9.69, 9.485, 0.52], [3.615, 6.887, 9.667], [0.081, 2.038, 7.419]], "Sn": [[0.867, 3.876, 7.473], [9.155, 0.793, 1.038], [0.956, 6.629, 6.074], [6.907, 2.547, 6.501], [3.242, 6.53, 0.99], [8.213, 8.075, 5.971], [10.471, 5.971, 10.361], [4.053, 8.487, 6.239], [5.033, 3.488, 1.93], [0.916, 4.832, 3.718], [7.481, 1.735, 3.522], [8.144, 5.403, 8.592], [7.853, 8.574, 0.12], [0.89, 1.067, 9.164]]}}, "run_times": ["melt and quench on the learned potential PET-MAD-S 1.6 (with VASP's single points, to correct its pressure), 6 runs (97 to 100 atoms): 1,834 to 3,491 s each on 16 vCPUs (AMD EPYC, Intel Xeon).", "r²SCAN+rVV10 relaxation in VASP, 6 runs (97 to 100 atoms): 470 to 1,840 s each on 16 vCPUs (AMD EPYC, Intel Xeon).", "r²SCAN response to a field in VASP, 4 runs (97 atoms): 855 to 2,217 s each on 16 vCPUs (AMD EPYC, Intel Xeon).", "r²SCAN+rVV10 force constants in VASP, 4 runs (97 atoms): 1,038 to 1,513 s each on 16 vCPUs (AMD EPYC, Intel Xeon).", "r²SCAN+rVV10 elastic constants in VASP, 6 runs (97 to 100 atoms): 1,390 to 3,727 s each on 16 vCPUs (AMD EPYC, Intel Xeon).", "HSE06 levels in VASP, 4 runs (97 atoms): 227 to 609 s each on 16 vCPUs (AMD EPYC, Intel Xeon).", "r²SCAN optical spectrum in VASP, 4 runs (97 atoms): 968 to 2,102 s each on 16 vCPUs (AMD EPYC, Intel Xeon)."]}